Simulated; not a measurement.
{"formula": "Sc2ZrN", "space_group": "Immm", "property": "electric field gradients and quadrupole couplings", "method": {"name": "r²SCAN", "program": "dft", "known_error": "In our tests on 74 crystals, 83 quadrupole couplings of various elements lay typically 10% from the measured ones, and within 25% four times in five, though small ones can be far off."}, "notes": ["The gradients are for atoms at rest. Vzz is the tensor's principal value of largest size. A coupling is the size of eQVzz/h, for the isotope's tabulated quadrupole moment Q (Stone, IAEA, INDC(NDS)-0833, 2021)."], "caution": "Some of these results are doubtful; see the notes after them.", "structure": {"cell": {"a": 3.282, "b": 4.475, "c": 9.999}, "sites": [["Sc", "4i", 0, 0, 0.3481], ["Zr", "2a", 0, 0, 0], ["N", "2d", 0.5, 0, 0.5]], "relaxed_in": "r²SCAN", "starting_structure": "a calculated one from the Alexandria database"}, "values": {"sites": {"Sc": {"Vzz_1e21_V_per_m2": 2.33, "asymmetry": 0.96, "Vzz_axis": "along b", "isotope": "45Sc", "quadrupole_coupling_size_MHz": 12.4, "highest_NQR_line_MHz": 2.39}, "Zr": {"Vzz_1e21_V_per_m2": -15.6, "asymmetry": 0.1, "isotope": "91Zr", "quadrupole_coupling_size_MHz": 66.5, "highest_NQR_line_MHz": 19.9}, "N": {"Vzz_1e21_V_per_m2": -1.56, "asymmetry": 0.35, "isotope": "14N", "quadrupole_coupling_size_MHz": 0.769, "highest_NQR_line_MHz": 0.644}}}, "ground_state": {"method": "r²SCAN", "program": "dft", "energy_above_hull_meV_per_atom": 106, "magnetic_order": "none"}, "notes_on_the_results": {"notes": ["At Zr and N, a coarser mesh of k-points may change the gradient by up to a quarter, or by 0.04 × 10²¹ V/m² where it is small.", "Where the asymmetry is near 1, Vzz's sign and axis say little."]}, "run_times": {"this_property": ["r²SCAN single point with electric field gradients, 2 runs (4 atoms): 10 s (6,000 k-points) and 24 s (14,580 k-points) on 16 vCPUs (AMD EPYC)."]}}